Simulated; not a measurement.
{"formula": "Pb4Ti2Ta2O13", "space_group": "Imm2", "property": "electric field gradients and quadrupole couplings", "method": {"name": "r²SCAN", "program": "dft", "known_error": "In our tests on 74 crystals, 83 quadrupole couplings of various elements lay typically 10% from the measured ones, and within 25% four times in five, though small ones can be far off."}, "notes": ["The gradients are for atoms at rest. Vzz is the tensor's principal value of largest size. A coupling is the size of eQVzz/h, for the isotope's tabulated quadrupole moment Q (Stone, IAEA, INDC(NDS)-0833, 2021). A site's number counts its element's sites in the structure's order.", "Spin–orbit coupling is left out, which can move the gradients at and beside Pb and Ta. In our tests it moved some heavy elements' by next to nothing, and Bi's in Bi₂Se₃ by over half.", "We haven't compared a gradient at Pb1 and Pb2 with measurement, so the known error doesn't cover it.", "The remaining notes are on the crystal's structure and ground state.", "The gap in r²SCAN is typically 20 to 30% too narrow, by our tests.", "With spin–orbit coupling a gap in r²SCAN is usually too narrow, so it needn't be nearer the real one than the gap without."], "caution": "Some of these results are doubtful; see the notes after them.", "structure": {"cell": {"a": 7.353, "b": 7.42, "c": 10.499}, "sites": [["Pb", "4c", 0.2552, 0, 0], ["Pb", "4d", 0, 0.2626, 0.2409], ["Ti", "4c", 0.2477, 0, 0.5021], ["Ta", "4d", 0, 0.2511, 0.7563], ["O", "2a", 0, 0, 0.1216], ["O", "2a", 0, 0, 0.4526], ["O", "2a", 0, 0, 0.8277], ["O", "2b", 0, 0.5, 0.0769], ["O", "2b", 0, 0.5, 0.6903], ["O", "8e", 0.1887, 0.3112, 0.8845], ["O", "8e", 0.1971, 0.1963, 0.6346]], "relaxed_in": "r²SCAN", "starting_structure": "a guess, made by putting other elements into another crystal's structure, and relaxing or resizing it with learned potentials"}, "values": {"sites": {"Pb1": {"Vzz_1e21_V_per_m2": -28.7, "asymmetry": 0.17}, "Pb2": {"Vzz_1e21_V_per_m2": -12.3, "asymmetry": 0.55}, "Ti": {"Vzz_1e21_V_per_m2": -2.6, "asymmetry": 0.49, "Vzz_axis": "towards a neighbouring O", "isotope": "49Ti", "quadrupole_coupling_size_MHz": 15.6, "highest_NQR_line_MHz": 3.25}, "Ta": {"Vzz_1e21_V_per_m2": 11.2, "asymmetry": 0.27, "isotope": "181Ta", "quadrupole_coupling_size_MHz": 862, "highest_NQR_line_MHz": 183}, "O1": {"Vzz_1e21_V_per_m2": -0.81, "asymmetry": 0.52, "isotope": "17O", "quadrupole_coupling_size_MHz": 0.502, "highest_NQR_line_MHz": 0.144}, "O2": {"Vzz_1e21_V_per_m2": -0.82, "asymmetry": 0.38, "isotope": "17O", "quadrupole_coupling_size_MHz": 0.509, "highest_NQR_line_MHz": 0.149}, "O3": {"Vzz_1e21_V_per_m2": -0.3, "asymmetry": 0.02, "isotope": "17O", "quadrupole_coupling_size_MHz": 0.188, "highest_NQR_line_MHz": 0.056}, "O4": {"Vzz_1e21_V_per_m2": 0.22, "asymmetry": 0.89, "isotope": "17O", "quadrupole_coupling_size_MHz": 0.136, "highest_NQR_line_MHz": 0.037}, "O5": {"Vzz_1e21_V_per_m2": -0.72, "asymmetry": 0.44, "isotope": "17O", "quadrupole_coupling_size_MHz": 0.443, "highest_NQR_line_MHz": 0.128}, "O6": {"Vzz_1e21_V_per_m2": -1.26, "asymmetry": 0.7, "isotope": "17O", "quadrupole_coupling_size_MHz": 0.782, "highest_NQR_line_MHz": 0.217}, "O7": {"Vzz_1e21_V_per_m2": 0.95, "asymmetry": 0.25, "isotope": "17O", "quadrupole_coupling_size_MHz": 0.587, "highest_NQR_line_MHz": 0.174}}}, "ground_state": {"method": "r²SCAN", "program": "dft", "energy_above_hull_meV_per_atom": 0, "magnetic_order": "none"}, "notes_on_the_results": {"notes": ["Where the asymmetry is near 1, Vzz's sign and axis say little."]}, "run_times": {"this_property": ["r²SCAN single point with electric field gradients (21 atoms, 5×5×5 k-mesh): 23 s on 4 vCPUs (AMD EPYC)."]}}